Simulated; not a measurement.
{"formula": "La2CeYN4", "space_group": "P2/m", "property": "orbital make-up of the electronic states", "method": {"name": "r²SCAN, with Löwdin's projections of the states", "program": "our DFT code", "known_error": "In our tests on 61 crystals, our DFT code and VASP agreed within 0.05 eV on a centre and 1 point on a share nine times in ten, but another choice of orbitals often changes a share by 10 to 60% of itself, and typically moves a centre by 0.1 eV, or by 0.3 for an early metal's d and 0.7 for a metal's p."}, "notes": ["Our DFT code projects the states on free atoms' orbitals, made orthogonal by Löwdin's method, and our own script averages over energy, so counts and shares are approximate.", "A shell's centre is the mean energy of the middle 80% of its filled states, over all its element's atoms, and its marks are the means around their 10% and 90% points. Its count includes its share of the bonds, so a formally empty shell has one too.", "What a shell has below the lowest energy that is counted, as in the 2s bands of N, O and F, is left out, so its count can be short.", "Energies are from the Fermi level, and states are counted down to −12 eV. A shell may have gaps between its marks, so its centre is a mean and needn't be a level. Weight in a distant band can pull a mark far out, and the centre too.", "Densities of states are of both spins, and are converged to about 5%, except beside narrow peaks and in dips. Those at the Fermi level are averaged over about 0.1 eV, so beside a steep edge they take in its tail.", "The rest of the states lies in shells that aren't named, such as most elements' outer s, or in no orbital, as between the atoms. Most metals' empty p shells aren't projected on, so their neighbours' counts and shares take in part of that weight.", "The d shells of La, Ce and Y are wide enough to take in part of the neighbours' states, so their weight in the filled states and at the Fermi level can be too high.", "The f shell of La is empty in the free atom, so its count is mixed in from other states, and its weight in the filled states and at the Fermi level depends much on the projection.", "These states are calculated without spin–orbit coupling, which would split Ce 4f.", "The remaining notes are on the crystal's structure and ground state.", "r²SCAN leaves the 4f electron of trivalent Ce at the Fermi level, which can make an insulator a metal. A partly filled 4f shell has several states in r²SCAN, and a calculation can end in one that is up to 0.1 eV per atom above the lowest."], "caution": "The crystal's structure or ground state is in some doubt; see the notes after the results.", "structure": {"cell": {"a": 6.228, "b": 3.615, "c": 6.31, "beta": 109.13}, "sites": [["La", "1a", 0, 0, 0], ["La", "1e", 0.5, 0.5, 0], ["Ce", "1f", 0, 0.5, 0.5], ["Y", "1g", 0.5, 0, 0.5], ["N", "2m", 0.2419, 0, 0.7276], ["N", "2n", 0.2537, 0.5, 0.2701]], "relaxed_in": "r²SCAN", "starting_structure": "a calculated one from the Alexandria database"}, "values": {"filled_shells": {"La 5d": {"electrons_per_atom": 1.5, "centre_eV": -2.61, "lower_mark_eV": -3.8, "upper_mark_eV": -0.6}, "La 4f": {"electrons_per_atom": 0.2, "centre_eV": -2.37, "lower_mark_eV": -3.5, "upper_mark_eV": -1.3}, "Ce 5d": {"electrons_per_atom": 1.7, "centre_eV": -2.9, "lower_mark_eV": -3.9, "upper_mark_eV": -1.4}, "Ce 4f": {"electrons_per_atom": 0.9, "centre_eV": -1.73, "lower_mark_eV": -3.0, "upper_mark_eV": -0.1}, "Y 4d": {"electrons_per_atom": 1.4, "centre_eV": -2.62, "lower_mark_eV": -3.7, "upper_mark_eV": -1.2}, "N 2p": {"electrons_per_atom": 4.0, "centre_eV": -2.63, "lower_mark_eV": -3.7, "upper_mark_eV": -1.8}}, "states_at_the_fermi_level_per_eV_per_atom": 0.42, "mean_states_per_eV_per_atom_in_ranges_from_the_fermi_level": {"−1.5 to 0 eV": 0.11, "−0.3 to 0 eV": 0.26, "0 to 0.3 eV": 0.91, "0 to 1.5 eV": 1.3}, "shares_at_the_fermi_level_percent": {"Ce 4f": 50, "La 5d": 29, "Ce 5d": 7, "Y 4d": 7, "N 2p": 4, "La 4f": 2, "the rest": 1}, "states_at_the_fermi_level_per_eV_per_atom_of_its_element": {"La 5d": 0.48, "La 4f": 0.041, "Ce 5d": 0.24, "Ce 4f": 1.66, "Y 4d": 0.23, "N 2p": 0.034}}, "ground_state": {"method": "r²SCAN", "program": "our DFT code", "energy_above_hull_meV_per_atom": 24, "magnetic_order": "none", "kind_of_order_is_decided_in_this_method": false}, "notes_on_the_results": {"notes": ["Within 1.5 eV of the Fermi level the density of states, per eV and atom and averaged over about 0.1 eV, is highest (3.02) at +0.55 eV. It stays above half of that from +0.38 to +0.83 eV. Unaveraged, it is under 0.002, as in a gap or a very light band, from about −1.23 to −0.88 eV.", "The remaining notes are on the crystal's structure and ground state.", "The magnetic order is undecided, since the lowest states are too close to rank with confidence."]}, "run_times": {"this_property": ["Our DFT code, r²SCAN single point with density of states (8 atoms, 360 k-points, 2,178-point k-mesh for the density of states): 38 s on 16 vCPUs (Intel Xeon)."]}}